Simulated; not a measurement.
{"formula": "Hf2TaFe5B2", "space_group": "P4/mbm", "property": "magnetic ground state among collinear orders", "method": {"name": "r²SCAN", "program": "dft", "known_error": "On metals of V to Ni other than oxides and halides in our tests, it told rightly whether a magnet has a net moment or is an antiferromagnet in 82 of 96, made strong magnets' net moments 14% too large on average, and gave moments to 13 of 22 that have no magnetic order. Its competing phases and elements may have used any of our builds. Put on one zero, their energies agreed within 0.13 meV per atom in nine of ten, but about one magnetic run in fifty ended in another state."}, "notes": ["The moments are spins alone, and a site's is that within a sphere whose radius is about 0.4 of its atom's shortest bond.", "A label such as Fe1 counts that element's sites, in the structure's order.", "The values with spin–orbit coupling rest on a further run, with no atom moved and the spins started along c. All the others leave it out.", "Moments that are too large can reverse the polarisation's sign, as they do in iron.", "r²SCAN puts the magnetic metals Cr, Fe and Co too low in energy beside many of their compounds, so one that has been made can seem unstable, most of all where that element is among its competing phases.", "In our tests r²SCAN made most magnetic metals' net moments too large, a few by over half. A weak moment can be several times too large, and even a large one may not be real."], "caution": "Some of these results are doubtful; see the notes after them.", "structure": {"cell": {"a": 8.859, "c": 2.998}, "sites": [["Hf", "4g", 0.1783, 0.6783, 0], ["Ta", "2a", 0, 0, 0], ["Fe", "2c", 0, 0.5, 0.5], ["Fe", "8j", 0.0644, 0.2241, 0.5], ["B", "4g", 0.3829, 0.8829, 0]], "relaxed_in": "r²SCAN", "starting_structure": "a calculated one from the Alexandria database"}, "values": {"magnetic_order": "ferromagnetic", "kind_of_order_is_decided_in_this_method": false, "net_moment_μB_per_formula_unit": 1.12, "magnetisation_T": 0.11, "site_moments_μB": {"Hf": -0.05, "Fe1": 1.18, "Fe2": 0.05}, "spin_polarisation_at_fermi_level_percent": -26, "with_spin_orbit": {"sizes_of_spin_moments_μB": {"Fe": {"from": 0.05, "to": 1.2}}, "net_spin_moment_μB_per_formula_unit": 1.14}, "without_it_on_the_same_k_points": {"sizes_of_spin_moments_μB": {"Fe": {"from": 0.05, "to": 1.2}}, "net_spin_moment_μB_per_formula_unit": 1.13}, "list_of_orders": [{"order": "no moments", "energy_meV_per_magnetic_atom": 0}, {"order": "another order (1.1 μB on only half of the Fe)", "energy_meV_per_magnetic_atom": 3.7}, {"order": "spins opposed in none of the Fe1–Fe1 pairs at 2.97 Å and all at 6.27 Å", "energy_meV_per_magnetic_atom": 5.3}]}, "ground_state": {"method": "r²SCAN", "program": "dft", "energy_above_hull_meV_per_atom": 166}, "notes_on_the_results": {"notes": ["By their coarse meshes of k-points, the list's energies can be several meV off.", "The polarisation is averaged over about 0.1 eV, and is negative since it favours the minority spin.", "The magnetic order is undecided, since the lowest states are too close to rank with confidence. One of them has opposed spins and no net moment, and the values are for another.", "No state is clearly lower than this one, of those found from 17 collinear starts. The list's distances and energies, per magnetic atom, are from rougher runs with fewer k-points, on the structure relaxed from parallel spins. With the two compared states relaxed and with the full k-points, the best other state lies 0.1 meV per magnetic atom lower. That is so slight that parallel spins are shown by convention. The atoms that count as magnetic here are 1/5 of the Fe."]}}